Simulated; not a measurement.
{"formula": "CrAlSi", "space_group": "Fdd2", "property": "band gap", "method": {"name": "HSE06, without phonons or spin–orbit coupling", "program": "dft", "known_error": "In our tests HSE06 and r²SCAN disagreed on which magnets are half-metals, as on Co₂MnSi and Co₂FeSi, and we have no test of one spin's gap against measurement."}, "notes": ["HSE06 exaggerates a metal's splitting of the spins, and can make a half-metal of one that really has no such gap, or no moments.", "The remaining notes are on the crystal's structure and ground state.", "r²SCAN puts the magnetic metals Cr, Fe and Co too low in energy beside many of their compounds, so one that has been made can seem unstable, most of all where that element is among its competing phases.", "r²SCAN can give a metal moments that are too large, or that the real one lacks, and can choose the wrong order."], "values": {"band_gap_eV": 0.0, "gap_of_one_spin_eV": 1.3}, "structure": {"cell": {"a": 4.58, "b": 8.453, "c": 7.88}, "sites": [["Cr", "8a", 0, 0, 0], ["Al", "8a", 0, 0, 0.3338], ["Si", "8a", 0, 0, 0.6722]], "relaxed_in": "r²SCAN", "starting_structure": "a calculated one from the Alexandria database"}, "ground_state": {"method": "r²SCAN", "program": "dft", "energy_above_hull_meV_per_atom": 63, "band_gap_eV": 0.0, "magnetic_order": "ferromagnetic"}, "notes_on_the_results": {"notes": ["It is a half-metal in HSE06: the majority spin has a gap of 1.30 eV, with the Fermi level about 0.8 eV above the gap's lower edge.", "In r²SCAN it is a half-metal too."]}, "run_times": {"this_property": ["HSE06 single point with band energies (6 atoms, 6×6×6 k-mesh, bands at 8 k-points, spin-polarised): 33 s on 16 vCPUs (AMD EPYC).", "HSE06 single point (6 atoms, 6×6×6 k-mesh, spin-polarised): 25 s on 16 vCPUs (AMD EPYC).", "Together these used 15 vCPU-minutes."]}}